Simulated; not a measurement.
{"formula": "LaYb3S6", "space_group": "P2_1/m", "property": "magnetic moments under pressure", "method": {"name": "r²SCAN+rVV10, from cells of slightly less and more volume with the shape and atoms relaxed, at 0 K", "program": "dft", "known_error": "In our tests of r²SCAN on three strongly magnetic metals, the net moment's fall with pressure was within 12% of the measured one in two of them, but three times too small in YFe₂, and in 29 crystals whose d ln m/d ln V was 1 or more, another meta-GGA found no magnetic order in half, and typically differed by a factor of two in the rest."}, "notes": ["The values leave out spin–orbit coupling.", "The remaining notes are on the crystal's structure and ground state.", "r²SCAN binds trivalent Yb too weakly, by about 0.6 eV for each Yb atom beyond its usual error, and divalent YbCl₂ by 0.4, in our tests against measurement. It also puts Yb's filled 4f levels too high, which narrows the gap of a compound of divalent Yb or closes it.", "r²SCAN+rVV10 can give a metal moments that are too large, or that the real one lacks, and can choose the wrong order."], "caution": "Some of these results are doubtful; see the notes after them.", "structure": {"cell": {"a": 11.234, "b": 3.984, "c": 10.858, "beta": 108.52}, "sites": [["La", "2e", 0.1991, 0.25, 0.0549], ["Yb", "2e", 0.0005, 0.25, 0.6836], ["Yb", "2e", 0.3345, 0.25, 0.4503], ["Yb", "2e", 0.5866, 0.25, 0.1615], ["S", "2e", 0.1075, 0.25, 0.4759], ["S", "2e", 0.2531, 0.25, 0.8009], ["S", "2e", 0.5515, 0.25, 0.3909], ["S", "2e", 0.5928, 0.25, 0.9173], ["S", "2e", 0.768, 0.25, 0.7266], ["S", "2e", 0.9609, 0.25, 0.1194]], "relaxed_in": "r²SCAN+rVV10", "starting_structure": "a calculated one from the Materials Project"}, "values": {"log_moment_slope_with_log_volume": -0.25, "hydrostatic_bulk_modulus_GPa": 72.2}, "ground_state": {"method": "r²SCAN+rVV10", "program": "dft", "energy_above_hull_meV_per_atom": 56, "magnetic_order": "antiferromagnetic"}, "notes_on_the_results": {"notes": ["With 2% less and more volume (steps of 0.02 in ln V), and the shape and atoms relaxed, in the same magnetic order, the pressure changes by +1.51 and −1.38 GPa, which is a bulk modulus of 72.2 GPa. Each 1% of volume changes a by 0.26%, b by 0.33% and c by 0.38%, and the angles too.", "The integral of the spin density's size, which is 0.25 μB per atom, changes by +0.46% when squeezed and by −0.53% when stretched, so d ln m/d ln V is −0.25.", "Its elastic constants didn't settle whether the structure is mechanically stable, and these results are for it with its symmetry kept.", "The remaining notes are on the crystal's structure and ground state.", "The crystal's relaxation moved far from the starting structure.", "With an open 4f shell on Yb, the crystal may really have a gap: in our tests r²SCAN left none in NaYbS₂, to which HSE06 gave 2.2 eV."]}, "run_times": {"this_property": ["r²SCAN+rVV10 relaxation in a fixed cell, with its SCF unconverged, 9 runs (40 atoms, 112 k-points, spin-polarised): 18 to 38 min each on 16 vCPUs, summing to 4.2 h.", "r²SCAN+rVV10 relaxation in a fixed cell, 9 runs (40 atoms, 112 k-points, spin-polarised): from 86 min (4 steps) to 5.1 h (7 steps) on 32 vCPUs, summing to 27 h.", "r²SCAN+rVV10 relaxation in a fixed cell, 2 runs (40 atoms, 112 k-points, spin-polarised, 3 steps): 47 to 60 min each on 16 vCPUs (Intel Xeon).", "Together these used 966 vCPU-hours."]}}